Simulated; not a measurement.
{"formula": "Fe3Ni6Ir", "space_group": "P2_1/m", "property": "orbital make-up of the electronic states", "method": {"name": "r²SCAN, with Löwdin's projections of the states", "program": "our DFT code", "known_error": "In our tests on 61 crystals, our DFT code and VASP agreed within 0.05 eV on a centre and 1 point on a share nine times in ten, but another choice of orbitals often changes a share by 10 to 60% of itself, and typically moves a centre by 0.1 eV, or by 0.3 for an early metal's d and 0.7 for a metal's p."}, "notes": ["Our DFT code projects the states on free atoms' orbitals, made orthogonal by Löwdin's method, and our own script averages over energy, so counts and shares are approximate.", "A shell's centre is the mean energy of the middle 80% of its filled states, over all its element's atoms, and its marks are the means around their 10% and 90% points. Its count includes its share of the bonds, so a formally empty shell has one too.", "Energies are from the Fermi level, and states are counted down to −12 eV. A shell may have gaps between its marks, so its centre is a mean and needn't be a level. Weight in a distant band can pull a mark far out, and the centre too.", "Densities of states are of both spins, and are converged to about 5%, except beside narrow peaks and in dips. Those at the Fermi level are averaged over about 0.1 eV, so beside a steep edge they take in its tail.", "The rest of the states lies in shells that aren't named, such as most elements' outer s, or in no orbital, as between the atoms. Most metals' empty p shells aren't projected on, so their neighbours' counts and shares take in part of that weight.", "These states are calculated without spin–orbit coupling, which would split Ir 5d.", "The remaining notes are on the crystal's structure and ground state.", "r²SCAN puts the magnetic metals Cr, Fe and Co too low in energy beside many of their compounds, so one that has been made can seem unstable, most of all where that element is among its competing phases.", "r²SCAN can give a metal moments that are too large, or that the real one lacks, and can choose the wrong order."], "values": {"filled_shells": {"Fe 3d": {"electrons_per_atom": 6.6, "centre_eV": -3.32, "lower_mark_eV": -5.2, "upper_mark_eV": -1.0}, "Ni 3d": {"electrons_per_atom": 8.8, "centre_eV": -2.45, "lower_mark_eV": -4.5, "upper_mark_eV": -1.0}, "Ir 5d": {"electrons_per_atom": 8.1, "centre_eV": -3.81, "lower_mark_eV": -6.2, "upper_mark_eV": -0.8}}, "states_at_the_fermi_level_per_eV_per_atom": 0.68, "mean_states_per_eV_per_atom_in_ranges_from_the_fermi_level": {"−1.5 to 0 eV": 1.2, "−0.3 to 0 eV": 0.65, "0 to 0.3 eV": 0.8, "0 to 1.5 eV": 0.86}, "shares_at_the_fermi_level_percent": {"Ni 3d": 48, "Fe 3d": 29, "Ir 5d": 9, "the rest": 14}, "states_at_the_fermi_level_per_eV_per_atom_of_its_element": {"Fe 3d": 0.66, "Ni 3d": 0.54, "Ir 5d": 0.65}}, "structure": {"cell": {"a": 6.714, "b": 4.113, "c": 8.756, "beta": 109.21}, "sites": [["Fe", "2e", 0.0927, 0.25, 0.2269], ["Fe", "2e", 0.2985, 0.25, 0.0306], ["Fe", "2e", 0.6926, 0.25, 0.6346], ["Ni", "2e", 0.1078, 0.25, 0.741], ["Ni", "2e", 0.3079, 0.25, 0.5366], ["Ni", "2e", 0.4945, 0.25, 0.3273], ["Ni", "2e", 0.5, 0.25, 0.8326], ["Ni", "2e", 0.6921, 0.25, 0.1308], ["Ni", "2e", 0.8953, 0.25, 0.9335], ["Ir", "2e", 0.8944, 0.25, 0.4301]], "relaxed_in": "r²SCAN", "starting_structure": "a calculated one from the Alexandria database"}, "ground_state": {"method": "r²SCAN", "program": "our DFT code", "energy_above_hull_meV_per_atom": 73, "magnetic_order": "ferromagnetic"}, "notes_on_the_results": {"notes": ["Within 1.5 eV of the Fermi level the density of states, per eV and atom and averaged over about 0.1 eV, is highest (2.95) at the lower end of that range. Within 1.5 eV of the Fermi level it is lowest (0.60) at +0.55 eV."]}, "run_times": {"this_property": ["Our DFT code, r²SCAN single point with density of states (20 atoms, 270 k-points, 1,408-point k-mesh for the density of states, spin-polarised): 9.1 min on 16 vCPUs (Intel Xeon)."]}}